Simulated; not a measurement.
{"formula": "NdNi2Sb2", "space_group": "P4/nmm", "property": "Bader charges", "method": {"name": "r²SCAN, with Bader's analysis of the density", "program": "our DFT code", "known_error": "In our tests on ten compounds of lanthanides with 4f in the core, our DFT code's charge on the lanthanide was 0.03 to 0.08 e higher than VASP's, and no other element's differed by more."}, "notes": ["Sites are numbered by element in the order of the structure's list, and are given only where an element's atoms differ by 0.05 e or more.", "A Bader charge is not an oxidation state: in a salt it's usually smaller, and in an alloy it also counts how the atoms share the space.", "Our own script averages the atoms' charges, and gives any maximum of the density on a bond between two like atoms of a non-metal or metalloid to those atoms.", "Electrons between the atoms, as in an electride, count as an atom's unless the density has a maximum there.", "The values leave out spin–orbit coupling.", "The remaining notes are on the crystal's structure and ground state.", "Nd is calculated as trivalent, with its 4f electrons held in the core, so their moment and levels are left out. Its PAW file is pslibrary's, regenerated with an added f projector that was set by agreement with VASP.", "The ground state's values with spin–orbit coupling are our DFT code's without it, plus the changes that VASP finds in r²SCAN, since our DFT code can't add it with our PAW files that hold 4f electrons in the core."], "caution": "The crystal's structure or ground state is in some doubt; see the notes after the results.", "structure": {"origin_choice": 2, "cell": {"a": 4.454, "c": 9.955}, "sites": [["Nd", "2c", 0.25, 0.25, 0.2385], ["Ni", "2a", 0.75, 0.25, 0], ["Ni", "2c", 0.25, 0.25, 0.6228], ["Sb", "2b", 0.75, 0.25, 0.5], ["Sb", "2c", 0.25, 0.25, 0.8742]], "relaxed_in": "r²SCAN", "starting_structure": "a calculated one from the Materials Project"}, "values": {"mean_charges_e": {"Nd": 1.57, "Ni": -0.43, "Sb": -0.35}, "charges_of_unlike_sites_e": {"Ni1": -0.37, "Ni2": -0.49, "Sb1": -0.21, "Sb2": -0.5}, "mean_basin_volumes_Å3": {"Nd": 20.4, "Ni": 15.2, "Sb": 24.0}}, "ground_state": {"method": "r²SCAN", "program": "our DFT code", "energy_above_hull_meV_per_atom": 0, "magnetic_order_without_4f_moments": "none"}, "notes_on_the_results": {"notes": ["The remaining notes are on the crystal's structure and ground state.", "Learned potentials relaxed some other structures of this formula and put them higher, and DFT didn't calculate them, so one may still be lower."]}, "run_times": {"this_property": ["Our DFT code, r²SCAN single point with Bader charges (10 atoms, 432 k-points): 34 s on 4 vCPUs (AMD EPYC)."]}}